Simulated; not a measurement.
{"formula": "Hg2AsP2Cl", "space_group": "C2/c", "property": "electric field gradients and quadrupole couplings", "method": {"name": "r²SCAN", "program": "dft", "known_error": "These runs use's own PAW data, which differ from the ground state's."}, "notes": ["The gradients are for atoms at rest. Vzz is the tensor's principal value of largest size. A coupling is the size of eQVzz/h, for the isotope's tabulated quadrupole moment Q (Stone, IAEA, INDC(NDS)-0833, 2021).", "Spin–orbit coupling is left out, which can move the gradients at and beside Hg. In our tests it moved some heavy elements' by next to nothing, and Bi's in Bi₂Se₃ by over half.", "We haven't compared a gradient at Hg with measurement, so the known error doesn't cover it.", "The remaining notes are on the crystal's structure and ground state.", "The gap in r²SCAN is typically 20 to 30% too narrow, by our tests."], "caution": "Some of these results are doubtful; see the notes after them.", "structure": {"cell": {"a": 8.058, "b": 9.053, "c": 7.807, "beta": 98.64}, "sites": [["Hg", "8f", 0.2331, 0.1291, 0.1658], ["As", "4e", 0, 0.2952, 0.25], ["P", "8f", 0.1161, 0.4438, 0.4807], ["Cl", "4e", 0, 0.8692, 0.25]], "relaxed_in": "r²SCAN", "starting_structure": "a calculated one, made by putting other elements into a structure from the Materials Project or the Crystallography Open Database and relaxing it with the learned potential PET-OMat"}, "values": {"sites": {"Hg": {"Vzz_1e21_V_per_m2": -53.9, "asymmetry": 0.21, "Vzz_axis": "along its bonds to As and P", "isotope": "201Hg", "quadrupole_coupling_size_MHz": 505, "highest_NQR_line_MHz": 254}, "As": {"Vzz_1e21_V_per_m2": 13.4, "asymmetry": 0.9, "isotope": "75As", "quadrupole_coupling_size_MHz": 101, "highest_NQR_line_MHz": 56.8}, "P": {"Vzz_1e21_V_per_m2": -6.73, "asymmetry": 0.67}, "Cl": {"Vzz_1e21_V_per_m2": -3.35, "asymmetry": 0.29, "isotope": "35Cl", "quadrupole_coupling_size_MHz": 6.61, "highest_NQR_line_MHz": 3.35}}}, "ground_state": {"method": "r²SCAN", "program": "dft", "energy_above_hull_meV_per_atom": 26, "magnetic_order": "none"}, "notes_on_the_results": {"notes": ["Where the asymmetry is near 1, Vzz's sign and axis say little."]}, "run_times": {"this_property": ["r²SCAN single point with electric field gradients (12 atoms, 147 k-points): 16 s on 4 vCPUs (Intel Xeon)."]}}